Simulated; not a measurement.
{"formula": "Hf(SeO3)2", "space_group": "P2_1/c", "property": "Seebeck coefficient against doping and temperature", "of": {"carriers": "electrons"}, "method": {"name": "Boltzmann equation at a constant relaxation time, on HSE06's bands with spin–orbit coupling, as our own script fitted them to its levels and r²SCAN's", "program": "The DFT code and BoltzTraP2 26.3.1", "known_error": "In our only tests with gaps over 1 eV in r²SCAN, on three oxides and TiCoSb, whose gaps reach 2.2 eV, it fell short of all 14 measured coefficients, typically by a third."}, "notes": ["BoltzTraP2 interpolated the bands from 306 k-points that symmetry leaves distinct, and misses further points near the edges by about 1 meV.", "Each mass is that of one parabolic band with as many electrons and the same conductivity or Seebeck coefficient.", "The values without an axis are for grains of all orientations side by side. In so low a symmetry the axes are the conductivity's principal ones, which are found anew at each doping and temperature.", "While one sign of carrier conducts, the coefficient depends on how the relaxation time changes with energy, and not on its length. The second set of values has scattering in proportion to the density of states, which in doped crystals missed measurements by more, nearly always falling short, and sometimes had the wrong sign.", "Doping only moves the Fermi level in the static crystal's bands, which is crude at 10²¹ per cm³. Phonon drag and polarons are left out, and whether the crystal can be so doped or so heated isn't calculated.", "The remaining notes are on the crystal's structure and ground state.", "The gap in r²SCAN is typically 20 to 30% too narrow, by our tests."], "caution": "Some of these results are doubtful; see the notes after them.", "values": {"net_doping_per_cm3": [1e+18, 1e+19, 1e+20, 1e+21], "seebeck_coefficient_microvolt_per_K": {"300 K": [-535, -340, -168, -65], "600 K": [-656, -459, -269, -117], "900 K": [-723, -525, -330, -153]}, "seebeck_coefficient_with_scattering_by_density_of_states_microvolt_per_K": {"300 K": [-453, -259, -95, -1], "600 K": [-562, -364, -177, -34], "900 K": [-630, -432, -239, -73]}, "seebeck_coefficient_by_axis_microvolt_per_K": {"best conducting": {"300 K": [-533, -338, -166, -62], "600 K": [-654, -456, -266, -118], "900 K": [-723, -525, -331, -157]}, "second": {"300 K": [-533, -338, -167, -66], "600 K": [-654, -457, -267, -114], "900 K": [-718, -520, -325, -146]}, "third": {"300 K": [-547, -352, -180, -70], "600 K": [-668, -471, -280, -121], "900 K": [-732, -534, -338, -159]}}, "conductivity_over_relaxation_time_1e18_per_ohm_m_s": {"300 K": [0.027, 0.27, 2.5, 19], "600 K": [0.022, 0.22, 2.1, 17], "900 K": [0.017, 0.17, 1.7, 14]}, "conductivity_over_relaxation_time_by_axis_1e18_per_ohm_m_s": {"best conducting": {"300 K": [0.037, 0.37, 3.5, 25], "600 K": [0.03, 0.3, 2.9, 22], "900 K": [0.024, 0.24, 2.3, 19]}, "second": {"300 K": [0.031, 0.31, 2.9, 23], "600 K": [0.025, 0.25, 2.5, 19], "900 K": [0.02, 0.2, 1.9, 16]}, "third": {"300 K": [0.012, 0.12, 1.2, 10], "600 K": [0.011, 0.11, 1.1, 8.9], "900 K": [0.009, 0.09, 0.88, 7.5]}}, "fermi_level_above_the_conduction_band_bottom_eV": {"300 K": [-0.09, -0.03, 0.05, 0.19], "600 K": [-0.25, -0.13, -0.01, 0.17], "900 K": [-0.45, -0.27, -0.09, 0.12]}, "conductivity_mass_in_electron_masses": {"300 K": [1.1, 1.1, 1.1, 1.4], "600 K": [1.3, 1.3, 1.3, 1.7], "900 K": [1.6, 1.6, 1.7, 2.0]}, "seebeck_mass_in_electron_masses": {"300 K": [1.4, 1.4, 1.6, 2.2], "600 K": [1.8, 1.8, 1.8, 2.2], "900 K": [2.0, 2.0, 2.0, 2.1]}, "highest_power_factor_over_relaxation_time_1e10_W_per_m_K2_s": {"300 K": 8.2, "600 K": 24, "900 K": 33}, "doping_at_that_power_factor_per_cm3": {"300 K": 1e+21, "600 K": 7e+20, "900 K": 8e+20}, "seebeck_coefficient_at_that_power_factor_microvolt_per_K": {"300 K": -65, "600 K": -136, "900 K": -167}, "with_a_coefficient_of_at_least_100_microvolt_per_K": {"highest_power_factor_over_relaxation_time_1e10_W_per_m_K2_s": {"300 K": 8.2}, "doping_at_that_power_factor_per_cm3": {"300 K": 3e+20}, "seebeck_coefficient_at_that_power_factor_microvolt_per_K": {"300 K": -106}}, "gap_of_these_bands_eV": 5.67}, "structure": {"cell": {"a": 4.967, "b": 8.664, "c": 7.013, "beta": 110.53}, "sites": [["Hf", "2a", 0, 0, 0], ["Se", "4e", 0.351, 0.1337, 0.6651], ["O", "4e", 0.106, 0.0431, 0.7436], ["O", "4e", 0.241, 0.1802, 0.16], ["O", "4e", 0.3576, 0.6428, 0.6167]], "relaxed_in": "r²SCAN", "starting_structure": "a guess, made by putting other elements into another crystal's structure, and relaxing or resizing it with learned potentials"}, "ground_state": {"method": "r²SCAN", "program": "dft", "energy_above_hull_meV_per_atom": 0, "magnetic_order": "none"}, "notes_on_the_results": {"notes": ["The bands are r²SCAN's, corrected by a fit to HSE06's own levels at 37 k-points. Near the edges the fit misses a point that is left out of it by about 6 meV, on average.", "The bands have a gap of 5.67 eV, against a gap of 4.64 eV in r²SCAN with spin–orbit coupling.", "Within 0.3 eV of their bottom, the conduction bands have minima at Γ (one valley), at the zone-boundary point k = (0.5, 0.5, −0.5) (one valley, 0.05 eV higher), at the zone-boundary point k = (0.5, 0.5, −0.5) (one valley, 0.20 eV higher), at the zone-boundary point k = (0.5, 0, 0) (one valley, 0.26 eV higher) and further off at other points. Here k is in the reciprocal axes of the conventional cell. Near the valence band's top the fit misses one of HSE06's own levels by 27 meV. Valleys with a barrier of under 15 meV between them count as one.", "The highest power factor is sought among the dopings of 10¹⁷ to 10²¹ per cm³ that give the coefficient the carriers' own sign, and leave the Fermi level within 0.5 eV of the gap. At 300 K it is still rising at one of those limits. At 300 K its coefficient is under 100 μV/K in size, so the carriers' own conduction of heat would leave a poor thermoelectric."]}, "run_times": {"this_property": ["r²SCAN+SOC single point with band energies, 8 runs (18 atoms, 40 k-points): from 10 s (bands at 7 k-points) to 81 s (bands at 80 k-points) on 16 vCPUs, summing to 5.1 min.", "Gaussian-process model of a hybrid's correction to the bands, 3 runs: 1 to 3 s each on 4 vCPUs (AMD EPYC), summing to 6 s.", "HSE06+SOC single point with band energies, 3 runs (18 atoms, 12 k-points, light settings): from 1.8 min (bands at 9 k-points) to 2.4 min (bands at 12 k-points) on 32 vCPUs (Intel Xeon), summing to 6.1 min.", "BoltzTraP2, band interpolation and Boltzmann transport (18 atoms, 16 bands, 306 irreducible k-points): 6 s on 4 vCPUs (AMD EPYC).", "BoltzTraP2, band interpolation and search for valleys (18 atoms, 16 bands, 306 irreducible k-points): 3 s on 4 vCPUs (AMD EPYC).", "Together these used 4.6 vCPU-hours."]}}